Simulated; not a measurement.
{"title": "HCOOH breaking the Si–O back bond of (*O)₂SiF₂, on α-cristobalite SiO₂(101) with 4.9 single silanols per nm² (after 1 HF)", "sort": "cleavage of a back bond", "process": "chemical etching, by neutral molecules or atoms in a vacuum, with no ions, light or solvent", "equation": "(*O)₂SiF₂ + HCOOH(g) → (*O)SiF₂(OCHO) + *OH", "notation": "A star marks an atom that is bound to the rest of the solid, a dot a dangling bond, and (g) one molecule or atom in the gas.", "surface": "α-cristobalite SiO₂(101) with 4.9 single silanols per nm². On the reacting Si atom, F took the place of OH. The surface had already been through (*O)₃SiF + HF(g) → (*O)₂SiF₂ + *OH. Each earlier step gave the lowest such product that a search found, whatever its barrier.", "molecules": ["HCOOH, formic acid"], "series": [{"series": "A molecule breaks one of a surface atom's bonds (the proton's relay: none; the surface: α-cristobalite SiO₂(101) with 4.9 single silanols per nm²; the site: 1; the bond: to *O (a back bond); the atom's end groups: F₂; the atom's bonds to the solid: 2; the earlier steps: 1 × HF)", "what_changes": "the etchant", "here": "HCOOH"}, {"series": "A molecule breaks one of a surface atom's bonds (the etchant: HCOOH; the proton's relay: none; the atom's end groups: F₂; the atom's bonds to the solid: 2; the earlier steps: 1 × HF; the kind of bond: one to the solid)", "what_changes": "the surface and its site", "here": "α-cristobalite SiO₂(101) with 4.9 single silanols per nm²; site 1; (*O)₂SiF₂; bond to *O (a back bond)"}, {"series": "A molecule breaks one of a surface atom's bonds (the etchant: HCOOH; the proton's relay: none; the surface: α-cristobalite SiO₂(101) with 4.9 single silanols per nm²; the site: 1; the atom's end groups at first: F; the kind of bond: one to the solid; the earlier steps' gas: HF)", "what_changes": "the number of earlier steps on that atom", "here": "1, (*O)₂SiF₂, bond to *O (a back bond)"}], "method": {"slab": "The slab was cut from the bulk crystal, with two sheets of tetrahedra. Its lowest layers are held at the bulk's places, and their cut bonds are capped with H. Its top was annealed with the learned potential PET-MAD-S 1.6, and r²SCAN+rVV10 then chose among several forms. For this record DFT relaxed all but the 40 held atoms of the slab's 113 (Si₃₂H₁₆O₆₃F₂), in a periodic cell of 12.86 by 12.86 Å at 99° (1.63 nm²) that is 25 Å high. The cell's sides and the held atoms' places were set beforehand, with our DFT code, another plane-wave PAW code.", "dft": "Plane-wave PAW DFT in VASP 6.6.1, with a cutoff of 500 eV, the Γ point alone, Gaussian smearing of 0.01 eV and a dipole correction. Each gas is one molecule in a box, at the same cutoff. The PAW datasets are VASP's C_GW_new, F_GW_new, H_GW, O_GW_new and Si, whose projectors are applied in real space on slabs. Structures were converged on r²SCAN+rVV10's own forces, to 0.03 eV/Å unless a doubt says otherwise, by our optimiser, in which a learned potential only chooses the next point. A few later relaxations took BFGS steps instead. Each energy is then a single point from a fresh start, with its total moment held at a whole number. Where a closed shell on a slab had orbitals that polarise easily, or a narrow gap, a start with opposed moments was tried too, and a triplet if that won, if the gap was narrow or, in r²SCAN+rVV10, if one atom had filled and empty levels close together. A molecule with a small gap was tried at other total moments. Other methods began from r²SCAN+rVV10's moments, and on a slab kept an open shell's total. The lowest state is given, and that search can miss a lower one. The values in HSE06-D3(BJ), rev-vdW-DF2 and RPBE are such single points on r²SCAN+rVV10's structures, and not those methods' own minima or saddles. RPBE has no dispersion term, so can put a state that dispersion binds, as it does a large adsorbed molecule, far too high. Short launches in RPBE start each run, seed its spins, and print the charges of r²SCAN+rVV10's orbitals, which they then hold still. Their energies and forces, of which VASP can warn, aren't used. HSE06's exact exchange is on VASP's coarser grid (PRECFOCK = Fast), which by an estimate puts about 1% of such cases off by 0.02 to 0.05 eV, or over 10% of a small value.", "search": "Paths were searched with the potential PET-MAD (PET-MAD-S 1.6, learned from r²SCAN without spin), with D3(BJ) added. From 2 choices of reacting atoms it relaxed 179 poses with the bonds half made, tried to climb from 26 of them to saddles, and drove the bonds from 16 other starts, and found 29 paths, repeats included. 5 of the lowest paths were then tried in DFT. The record gives one that runs downhill from the gas if there is one, and otherwise the lowest, preferring those without side reactions. Each saddle has a negative curvature in DFT, and was followed down on both sides. A lower path, or another reaction altogether, may exist. Any barrier between the gas and the path's start wasn't searched for in DFT. Beside those counts, a second search from 40 new starts, with another learned potential, offered DFT two further paths. The path that is given came from it. The lowest product was also sought by a second search, from new starts.", "clusters": "A value “on a cluster” is the slab's in HSE06-D3(BJ), plus the named method's less HSE06-D3(BJ)'s on CH6F2O4Si2, which is cut from each structure around the reacting atoms, with H on its 4 cut bonds. A gas is its own cluster. Those runs are PySCF's, all-electron and scalar-relativistic (X2C), with density fitting and no counterpoise correction. The functionals are in x2c-TZVPPall with added diffuse functions, and the VV10 and rVV10 terms are evaluated on densities that were converged without them. CCSD(T) is on restricted Hartree–Fock orbitals in x2c-TZVPPall, with a frozen core, and without the empty natural orbitals that MP2 and HSE06 hardly fill. MP2 adds those orbitals and the step to x2c-QZVPPall with diffuse functions, without extrapolating. Whatever the cluster leaves out, such as most of a molecule's binding by dispersion, stays the hybrid's. As a test of the cut, the change from r²SCAN+rVV10 to HSE06-D3(BJ) in the barrier differs by 0.01 eV between cluster and slab, or 2% of that value. In six steps of deposition, ωB97M-V's values on a cluster lay a mean 0.07 eV (6%) from its values on the whole slab in our DFT code, mostly binding more, and 0.19 eV (25%) for one adsorption.", "zero_point_terms": "They are harmonic, from the vibrations of 11 atoms at and around the reacting bonds, with all the others held. DFT's are from central differences of 0.03 Å, which soften the turning of an X–H, so that a free H₂'s or HF's reads up to about 200i cm⁻¹. "}, "known_errors": ["Where 17 saddles from the same search were set against experiments, mostly for small molecules on silicon and metals, r²SCAN+rVV10's energy from the gas was off by 0.38 eV on average (70% of their mean size), and too low in 16. Against seven measured activation energies of eliminations from silanes, halodisilanes and germanes in the gas, r²SCAN+rVV10 with zero-point terms was off by 0.18 eV on average (8%), and missed our mark on the changes between like reactions (0.28 eV off, or about 100% of their mean size). On those molecules ωB97M-V (7%) and CCSD(T) (5%) met our marks. The highest step of one atom's removal didn't predict the measured activation energies of eight whole etches of Si and SiO₂, and missed our mark. Three of those, all by halogens or their atoms, had a stage for which no path to a stable product was found, and the other five were off by 0.8 eV on average (about 80%). These checks, and any counts of repeated searches, are from calculations in our DFT code, another code. The quickest 26 of 28 steps that were searched afresh in both codes had the same sort of outcome, though in one a search found only a part of the path. Their r²SCAN+rVV10 barriers and other energies differed by a mean 0.018 eV (under 2%), and by at most 0.05 eV but for two reaction energies (0.13 and 0.28 eV), whose searches probably found different products. The other 2 weren't compared.", "In a random 44 steps with a whole barrier, a harder search from another seed moved that by a mean 0.04 eV (3%), and lowered no highest saddle by over 0.05 eV, but in two it found only a barrier 0.3 or 0.5 eV (5 or 48%) higher. Of eight with a partial or stray path, it lowered one by 1.05 eV (75% of those barriers' mean). Of 11 with no barrier, it gave a saddle in one. ", "Energies are electronic ones, extrapolated to no smearing, with no zero-point, thermal or entropy terms and no spin–orbit coupling. They hold for this slab and coverage, and the slab's size wasn't varied for this case.", "A surface that earlier steps prepared may not be in its lowest form. "], "doubts": ["Some of these results are doubtful; see the notes after them."], "reacting_bonds": {"mechanism_searched": "The reacting Si atom gains OCHO, and the O atom from which it parts gains H.", "site_and_mechanism": "directly", "bonds_to_form": ["Si81–O116", "O85–H117"], "bonds_to_break": ["O114–H117", "Si81–O85"]}, "outcome": "Two saddles were found on the path.", "values": [{"quantity": "barrier", "definition": "The energy of saddle 2 less that of the adsorbed complex. It's the path's largest rise from a minimum to a later saddle. The path itself starts 0.73 eV above the latter, and no barrier between those two was calculated. Each method takes its own largest such value, among the sound states that it calculated, so in CCSD(T) on a cluster, HSE06-D3(BJ), RPBE and ωB97M-V on a cluster it's from the adsorbed complex to saddle 1.", "eV": {"r²SCAN+rVV10": 0.75, "CCSD(T) on a cluster": 1.01, "HSE06-D3(BJ)": 0.9, "rev-vdW-DF2": 0.77, "RPBE": 1.22, "ωB97M-V on a cluster": 0.92}}, {"quantity": "saddle's energy from the gas", "definition": "The energy of saddle 2 less that of the reactants apart. It's negative where the saddle lies below the gas's level. Each method takes its own largest such value, among the sound states that it calculated, so in CCSD(T) on a cluster, HSE06-D3(BJ), RPBE and ωB97M-V on a cluster it's from the reactants apart to saddle 1.", "eV": {"r²SCAN+rVV10": 0.07, "CCSD(T) on a cluster": 0.37, "HSE06-D3(BJ)": 0.24, "rev-vdW-DF2": 0.15, "RPBE": 0.98, "ωB97M-V on a cluster": 0.28}}, {"quantity": "reverse barrier", "definition": "The energy of saddle 2 less that of the path's end. It's the largest such rise on the way back from the path's end. Each method takes its own largest such value, among the sound states that it calculated, so in CCSD(T) on a cluster, HSE06-D3(BJ), RPBE and ωB97M-V on a cluster it's from the path's end to saddle 1.", "eV": {"r²SCAN+rVV10": 0.07, "CCSD(T) on a cluster": 0.23, "HSE06-D3(BJ)": 0.12, "rev-vdW-DF2": 0.06, "RPBE": 0.2, "ωB97M-V on a cluster": 0.18}}, {"quantity": "largest rise", "definition": "Each method's own largest rise from one state to a later one, between the reactants and the products, among the states that it calculated. In r²SCAN+rVV10 it's from the adsorbed complex to saddle 2.", "eV": {"r²SCAN+rVV10": 0.75, "CCSD(T) on a cluster": 1.01, "HSE06-D3(BJ)": 0.9, "rev-vdW-DF2": 0.77, "RPBE": 1.22, "ωB97M-V on a cluster": 0.92}}, {"quantity": "adsorption energy", "definition": "The energy of the adsorbed complex less that of the reactants apart. It's negative where the gas binds, before it reacts. Only places near the reacting sites were searched.", "eV": {"r²SCAN+rVV10": -0.67, "CCSD(T) on a cluster": -0.64, "HSE06-D3(BJ)": -0.65, "rev-vdW-DF2": -0.62, "RPBE": -0.23, "ωB97M-V on a cluster": -0.64}}, {"quantity": "reaction energy", "definition": "The energy of the path's end less that of the reactants apart. It's negative where the step releases energy. The product is the minimum in which this path ends, and may not be the lowest.", "eV": {"r²SCAN+rVV10": 0.0, "CCSD(T) on a cluster": 0.14, "HSE06-D3(BJ)": 0.13, "rev-vdW-DF2": 0.09, "RPBE": 0.78, "ωB97M-V on a cluster": 0.09}}, {"quantity": "reaction energy to the lowest product found", "definition": "The same equation's energy, to the lowest product found, which was built from another form of it by exchanging the places of unlike groups on one or two atoms, and relaxed by DFT. No path to that product was calculated. This case's series take this value. Its route or site: directly. In it O78 is bonded to H117 and Si54; Si81 is bonded to F111, F112, O85 and O116; O114 is bonded to C115; O116 is bonded to C115 and Si81; H117 is bonded to O78.", "eV": {"r²SCAN+rVV10": -0.16, "HSE06-D3(BJ)": -0.09, "rev-vdW-DF2": -0.1, "RPBE": 0.39}, "agreement": "The slab's 3 methods with dispersion agree on the sign, and span 0.07 eV, or 44% of r²SCAN+rVV10's value. RPBE, without dispersion, has the opposite sign to r²SCAN+rVV10."}], "notes": ["No rate is given, since the barrier or the vibrations that were calculated don't support one."], "states": {"about": "All of these are r²SCAN+rVV10's, unless a key names another method. An atom's number is its place in the cell, and a bonded neighbour is any atom within about 1.3 times the sum of the covalent radii, which at a saddle can be a mere contact. Energies count from the surface before the step, with any arriving gas far away. An imaginary wavenumber is from DFT's curvature along a direction that the optimiser's model gave, so its size is roughly a lower limit. Stiff vibrations are the harmonic ones above 1300 cm⁻¹, of the atoms around the reacting bonds alone. A slab's gap and edges are those of the whole thin slab at its k-points, surface states and underside included, so they aren't the material's own. Where a molecule has no bound empty level, its LUMO is a state of its box. The dipole is the whole cell's, and is positive where its positive end is on top. Bader's charges are from VASP's smooth valence density, in basins that critic2 found, and in tests lay up to 0.23 e from those of our DFT code (about 6% of Si's, and 10% of H's). ", "in_order": [{"state": "the surface before the step", "is": "a minimum", "lengths_Å": {"Si81–O85": 1.6}, "bonded_neighbours_Å": {"Si81": "F112 1.57, F111 1.58, O85 1.60, O78 1.60", "O85": "Si81 1.60, Si61 1.61"}, "bader_charges_e": {"Si81": 3.28, "O85": -1.62}, "gap_eV": {"r²SCAN+rVV10": 6.62, "HSE06-D3(BJ)": 7.72}, "band_edges_from_the_vacuum_eV": {"r²SCAN+rVV10": {"highest_filled": -8.2, "lowest_empty": -1.59}, "HSE06-D3(BJ)": {"highest_filled": -9.16, "lowest_empty": -1.44}}, "dipole_e_Å": -0.18, "angles_deg": {"Si81–O85–Si61": 159}}, {"state": "the arriving gas", "is": "a molecule of CH₂O₂", "lengths_Å": {"O114–H117": 0.97}, "stiff_vibrations_per_cm": [1392, 1813, 3029, 3675], "bonded_neighbours_Å": {"O114": "H117 0.97, C115 1.34", "O116": "C115 1.20", "H117": "O114 0.97"}, "bader_charges_e": {"O114": -1.19, "O116": -1.2, "H117": 0.64}, "homo_lumo_gap_eV": {"r²SCAN+rVV10": 6.05, "HSE06-D3(BJ)": 7.46}}, {"state": "the adsorbed complex", "is": "a minimum off the path, the lowest that was found with the gas whole, which may lie at another site", "energy_eV": -0.67, "lengths_Å": {"O114–H117": 0.98, "O116–H102": 1.72, "H117–F112": 1.84}, "stiff_vibrations_per_cm": [1344, 1411, 1762, 3065, 3588], "bonded_neighbours_Å": {"H102": "O98 0.98", "F112": "Si81 1.59", "O114": "H117 0.98, C115 1.32", "O116": "C115 1.21", "H117": "O114 0.98"}, "bader_charges_e": {"H102": 0.7, "F112": -0.84, "O114": -1.23, "O116": -1.22, "H117": 0.69, "sum over the atoms from the gas": 0.02}, "gap_eV": {"r²SCAN+rVV10": 6.18, "HSE06-D3(BJ)": 7.33}, "dipole_e_Å": -0.1}, {"state": "the path's start", "is": "a minimum", "energy_eV": 0.06, "lengths_Å": {"Si81–O116": 1.79, "O85–H117": 1.51, "O114–H117": 1.04, "Si81–O85": 1.76}}, {"state": "saddle 1", "is": "a saddle", "energy_eV": 0.07, "lengths_Å": {"Si81–O116": 1.75, "O85–H117": 1.24, "O114–H117": 1.18, "Si81–O85": 1.84}, "angles_deg": {"O85–Si81–O116": 88, "O114–H117–O85": 160, "Si81–O85–H117": 104}, "imaginary_wavenumber_per_cm": 323, "stiff_vibrations_per_cm": [1376, 1395, 1692, 1775, 3134], "bonded_neighbours_Å": {"Si81": "F111 1.59, F112 1.69, O78 1.62, O116 1.75, O85 1.84", "O85": "H117 1.24, Si61 1.65, Si81 1.84", "O114": "H117 1.18, C115 1.25", "O116": "C115 1.28, Si81 1.75", "H117": "O114 1.18, O85 1.24"}, "bader_charges_e": {"Si81": 3.28, "O85": -1.55, "O114": -1.18, "O116": -1.35, "H117": 0.66, "sum over the atoms from the gas": -0.05}, "gap_eV": {"r²SCAN+rVV10": 5.21, "HSE06-D3(BJ)": 6.64}, "dipole_e_Å": 0.0}, {"state": "intermediate 1", "is": "a minimum", "energy_eV": 0.04, "lengths_Å": {"Si81–O116": 1.69, "O85–H117": 1.04, "O114–H117": 1.48, "Si81–O85": 1.98}}, {"state": "saddle 2", "is": "a saddle", "energy_eV": 0.07, "lengths_Å": {"Si81–O116": 1.65, "O85–H117": 0.99, "O114–H117": 1.65, "Si81–O85": 2.36}, "angles_deg": {"O85–Si81–O116": 83, "O114–H117–O85": 155, "Si81–O85–H117": 95}, "stiff_vibrations_per_cm": [1394, 1739, 3093, 3160], "bonded_neighbours_Å": {"Si81": "F111 1.57, F112 1.63, O78 1.60, O116 1.65", "O85": "H117 0.99, Si61 1.64", "O114": "C115 1.21", "O116": "C115 1.33, Si81 1.65", "H117": "O85 0.99"}, "bader_charges_e": {"Si81": 3.26, "O85": -1.49, "O114": -1.18, "O116": -1.4, "H117": 0.68, "sum over the atoms from the gas": -0.1}, "gap_eV": {"r²SCAN+rVV10": 5.87, "HSE06-D3(BJ)": 7.31}, "dipole_e_Å": 0.0}, {"state": "the path's end", "is": "a minimum", "energy_eV": 0.0, "lengths_Å": {"Si81–O116": 1.64, "O85–H117": 0.98, "O114–H117": 1.71, "Si81–O85": 2.77}, "stiff_vibrations_per_cm": [1399, 1752, 3089, 3352], "bonded_neighbours_Å": {"Si81": "F111 1.57, F112 1.59, O78 1.59, O116 1.64", "O85": "H117 0.98, Si61 1.62", "O114": "C115 1.20", "O116": "C115 1.34, Si81 1.64", "H117": "O85 0.98"}, "bader_charges_e": {"Si81": 3.27, "O85": -1.49, "O114": -1.18, "O116": -1.4, "H117": 0.69, "sum over the atoms from the gas": -0.1}, "gap_eV": {"r²SCAN+rVV10": 5.78, "HSE06-D3(BJ)": 7.22}, "dipole_e_Å": 0.17}]}, "structures": {"about": "Positions in Å of the reacting groups and the atoms that hold them, with the vacuum along +z. The minima and saddles are r²SCAN+rVV10's. The slab is periodic in its plane, so two bonded atoms may be printed a cell apart.", "the path's start": "Si61 7.34 14.18 11.88; O78 3.99 13.56 12.21; Si81 4.72 13.42 13.65; O85 6.35 13.50 12.97; F111 5.00 14.67 14.60; F112 3.25 13.11 14.44; O114 7.39 11.99 14.64; C115 6.28 11.39 14.76; O116 5.17 11.84 14.38; H117 7.21 12.77 13.99; H118 6.29 10.42 15.26", "saddle 1": "Si61 7.36 14.17 11.87; O78 4.02 13.51 12.20; Si81 4.68 13.41 13.68; O85 6.38 13.45 12.97; F111 5.02 14.70 14.54; F112 3.19 13.20 14.43; O114 7.34 12.00 14.59; C115 6.25 11.44 14.82; O116 5.11 11.90 14.44; H117 7.05 12.81 13.79; H118 6.22 10.50 15.37", "saddle 2": "Si61 7.44 14.13 11.83; O78 3.82 13.39 12.38; Si81 4.31 13.28 13.89; O85 6.44 13.34 12.86; F111 4.96 14.53 14.58; F112 2.91 13.22 14.71; O114 7.05 11.84 14.86; C115 5.98 11.28 14.86; O116 4.84 11.80 14.41; H117 6.91 12.89 13.61; H118 5.81 10.26 15.24", "the path's end": "Si61 7.46 14.05 11.83; O78 3.56 13.25 12.54; Si81 4.02 13.19 14.05; O85 6.45 13.15 12.73; F111 4.94 14.38 14.50; F112 2.76 13.37 15.02; O114 6.78 11.76 14.94; C115 5.71 11.20 14.97; O116 4.56 11.72 14.51; H117 6.81 12.77 13.57; H118 5.55 10.19 15.36"}, "notes_on_the_results": {"doubts": ["The path's start lies 0.73 eV above the adsorbed complex. No path up to it was converged, so a higher saddle may lie there."]}, "run_times": ["search for the lowest product with the learned potential PET-MAD and D3(BJ), 2 runs (113 to 118 atoms): 474 to 658 s each on 16 vCPUs (AMD EPYC).", "relaxations with the learned potential PET-MAD and D3(BJ) (113 atoms): 510 s on 8 vCPUs (AMD EPYC).", "search for the step's paths with the learned potential PET-MAD and D3(BJ) (118 atoms): 7,967 s on 16 vCPUs (AMD EPYC).", "starts for a second search with the learned potential PET-MAD and D3(BJ) (118 atoms): 614 s on 8 vCPUs (AMD EPYC).", "searches for saddles and their ends with a learned potential, and not DFT (118 atoms): 215 s on one shared H100.", "single points on a second search's paths with the learned potential PET-MAD and D3(BJ) (118 atoms): 168 s on 4 vCPUs (AMD EPYC).", "first guesses at the step's saddles with the learned potential PET-MAD and D3(BJ) (118 atoms): 666 s on 16 vCPUs (AMD EPYC).", "relaxations with a learned potential, and not DFT (118 atoms): 91 s on one shared H100.", "checks of the proposed structures with the learned potential PET-MAD and D3(BJ) (118 atoms): 57 s on 8 vCPUs (AMD EPYC).", "single points of a molecule or a capped cluster in HSE06-D3(BJ), ωB97M-V, r²SCAN+rVV10, in a triple-zeta basis, in PySCF, 6 runs (5 to 15 atoms): 19 to 111 s each on 8 vCPUs (AMD EPYC).", "CCSD(T) of a molecule or a capped cluster in a triple-zeta basis, with MP2 in a quadruple-zeta one, in PySCF, 2 runs (5 to 10 atoms): 14 to 84 s each on 8 vCPUs (AMD EPYC).", "CCSD(T) of a molecule or a capped cluster in a triple-zeta basis, with MP2 in a quadruple-zeta one, in PySCF, 4 runs (15 atoms): 509 to 599 s each on 16 vCPUs (AMD EPYC, Intel Xeon)."]}